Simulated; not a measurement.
{"formula": "PdIrVO6", "space_group": "P-31c", "property": "orbital make-up of the electronic states", "method": {"name": "r²SCAN, with Löwdin's projections of the states", "program": "our DFT code", "known_error": "In our tests on 61 crystals, our DFT code and VASP agreed within 0.05 eV on a centre and 1 point on a share nine times in ten, but another choice of orbitals often changes a share by 10 to 60% of itself, and typically moves a centre by 0.1 eV, or by 0.3 for an early metal's d and 0.7 for a metal's p."}, "notes": ["Our DFT code projects the states on free atoms' orbitals, made orthogonal by Löwdin's method, and our own script averages over energy, so counts and shares are approximate.", "A shell's centre is the mean energy of the middle 80% of its filled states, over all its element's atoms, and its marks are the means around their 10% and 90% points. Its count includes its share of the bonds, so a formally empty shell has one too.", "What a shell has below the lowest energy that is counted, as in the 2s bands of N, O and F, is left out, so its count can be short.", "Energies are from the valence-band top, and states are counted down to −12 eV. A shell may have gaps between its marks, so its centre is a mean and needn't be a level. Weight in a distant band can pull a mark far out, and the centre too.", "The shares of the highest filled and the lowest empty state are means over any states that are degenerate with them. Those within 0.3 eV can differ, since a flatter band nearby can outweigh that state.", "The rest of the states lies in shells that aren't named, such as most elements' outer s, or in no orbital, as between the atoms. Most metals' empty p shells aren't projected on, so their neighbours' counts and shares take in part of that weight.", "These states are calculated without spin–orbit coupling, which would split Ir 5d, and could mix or swap the make-up of the band edges.", "The remaining notes are on the crystal's structure and ground state.", "The ground state's two gaps alone don't show whether spin–orbit coupling has inverted the bands.", "With spin–orbit coupling a gap in r²SCAN is usually too narrow, unless the bands are inverted, so it needn't be nearer the real one than the gap without."], "caution": "The crystal's structure or ground state is in some doubt; see the notes after the results.", "values": {"filled_shells": {"Pd 4d": {"electrons_per_atom": 8.0, "centre_eV": -4.02, "lower_mark_eV": -7.3, "upper_mark_eV": -1.4}, "Ir 5d": {"electrons_per_atom": 6.6, "centre_eV": -3.82, "lower_mark_eV": -7.5, "upper_mark_eV": -0.3}, "V 3d": {"electrons_per_atom": 3.0, "centre_eV": -4.48, "lower_mark_eV": -7.3, "upper_mark_eV": -0.8}, "O 2p": {"electrons_per_atom": 4.8, "centre_eV": -4.52, "lower_mark_eV": -7.4, "upper_mark_eV": -1.3}}, "shares_within_0.3_eV_of_the_valence_band_top_percent": {"O 2p": 46, "Ir 5d": 40, "V 3d": 6, "Pd 4d": 6, "the rest": 2}, "shares_within_0.3_eV_of_the_conduction_band_bottom_percent": {"Pd 4d": 34, "O 2p": 26, "V 3d": 15, "Ir 5d": 15, "the rest": 10}, "shares_of_the_highest_filled_state_percent": {"O 2p": 55, "Ir 5d": 30, "Pd 4d": 9, "V 3d": 6, "the rest": 1}, "shares_of_the_lowest_empty_state_percent": {"Pd 4d": 36, "O 2p": 19, "Ir 5d": 18, "V 3d": 14, "the rest": 12}}, "structure": {"cell": {"a": 4.865, "c": 8.974}, "sites": [["Pd", "2b", 0, 0, 0], ["Ir", "2c", "1/3", "2/3", 0.25], ["V", "2d", "2/3", "1/3", 0.25], ["O", "12i", 0.0157, 0.3506, 0.6293]], "relaxed_in": "r²SCAN", "starting_structure": "a calculated one from the Alexandria database"}, "ground_state": {"method": "r²SCAN", "program": "our DFT code", "energy_above_hull_meV_per_atom": 92, "magnetic_order": "none"}, "notes_on_the_results": {"notes": ["The remaining notes are on the crystal's structure and ground state.", "In r²SCAN, a gap as narrow as this crystal's is often half the real one, or less."]}, "run_times": {"this_property": ["Our DFT code, r²SCAN single point with density of states (18 atoms, 196 k-points, 1,183-point k-mesh for the density of states): 11 s on 16 vCPUs (AMD EPYC)."]}}